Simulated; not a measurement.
{"formula": "ZrPd2Zn", "space_group": "Pmmn", "property": "plasma frequency and Fermi velocity", "method": {"name": "r²SCAN", "program": "The DFT code and BoltzTraP2 26.3.1", "known_error": "In our tests on 28 metals, its plasma frequencies missed the measured ones by 13% in the median and were mostly too high, most of all in the magnets Fe and FeSn, at 1.7 and 2.6 times the measured."}, "notes": ["BoltzTraP2 interpolated the bands from 678 irreducible k-points. The sums over the Fermi surface are at 300 K, without spin–orbit coupling. The plasma frequency is Drude's, unscreened. All electrons are taken to have one mean free path λ, which isn't calculated. Correlations that make electrons heavier are left out."], "caution": "The crystal's structure or ground state is in some doubt; see the notes after the results.", "structure": {"origin_choice": 2, "cell": {"a": 4.696, "b": 5.718, "c": 4.786}, "sites": [["Zr", "2a", 0.25, 0.25, 0.1674], ["Pd", "4e", 0.25, 0.5015, 0.6805], ["Zn", "2b", 0.25, 0.75, 0.2041]], "relaxed_in": "r²SCAN", "starting_structure": "a calculated one from the Open Quantum Materials Database"}, "values": {"plasma_frequency_eV": 4.1, "rms_fermi_velocity_1e5_m_per_s": 4.53, "resistivity_times_mean_free_path_1e-16_ohm_m2": 14.6, "lowest_plasma_frequency_eV": 3.91, "highest_plasma_frequency_eV": 4.21, "resistivity_times_mean_free_path_along_best_axis_1e-16_ohm_m2": 13.7, "resistivity_times_mean_free_path_along_worst_axis_1e-16_ohm_m2": 16.7}, "ground_state": {"method": "r²SCAN", "program": "dft", "energy_above_hull_meV_per_atom": 0, "magnetic_order": "none"}, "notes_on_the_results": {"notes": ["The plasma frequency is 4.21 eV along c, 4.17 along b and 3.91 along a, with a root mean square of 4.10. On their own k-mesh, these sums have 0.50 states per eV and atom at the Fermi level.", "The resistivity times λ is 13.7 × 10⁻¹⁶ Ω m² along b, 13.8 along c and 16.7 along a, with a harmonic mean of 14.6.", "The remaining notes are on the crystal's structure and ground state.", "Learned potentials relaxed some other structures of this formula and put them higher, and DFT didn't calculate them, so one may still be lower."]}, "run_times": {"this_property": ["r²SCAN single point with band energies (8 atoms, 336 k-points, bands at 112 k-points): 22 s on 4 vCPUs (AMD EPYC).", "r²SCAN single point with band energies, 4 runs (8 atoms, 336 k-points): from 10 s (bands at 270 k-points) to 22 s (bands at 320 k-points) on 16 vCPUs, summing to 61 s.", "BoltzTraP2, band interpolation and Boltzmann transport, 3 runs (8 atoms, 5 bands): from 4 s (112 irreducible k-points) to 6 s (678 irreducible k-points) on 4 vCPUs (Intel Xeon), summing to 15 s.", "Together these used 19 vCPU-minutes."]}}